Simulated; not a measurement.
{"material": "amorphous SiO₂/largely crystalline HfO₂ with an oxide layer of 50% Ga and 50% Mo", "family": "dipole layers between amorphous silica and largely crystalline hafnia", "design": {"dopant": "Ga", "codopant": "Mo", "share": 50}, "added_cations_1e14_per_cm2": {"Ga": 3.63, "Mo": 3.63}, "method": "Learned potentials made this structure. NEP89 quenched the two films, and PET-MAD relaxed them, and then, with every mass set to 25 u, melted the middle of the stack at 5000 K, held it at 3200 K for 4.5 ps, cooled it to 1400 K in 9 ps and then to 100 K, and relaxed it. r²SCAN at 500 eV (PAW, Γ point, dipole correction) then relaxed it for up to 12 steps, towards 0.12 eV/Å. Atoms tagged 0 stayed where the potentials put them, and those tagged 2 moved as one body. The undoped stacks' and crystalline oxides' values were calculated beforehand in the DFT code, with the same PAW files. A threshold shift is the vacuum step of a blank, which is the same stack with a layer of HfO₂, less this stack's.", "check_against_measurements": "This method missed its check: for six elements, differences between mean shifts were 0.32 V off, where 0.25 was allowed and predicting no change gives 0.44. That supports a large change's direction, and not its size. The other quantities are unchecked. No measured shift was compared for Ga. No measured shift was compared for Mo.", "limits": "There is no silicon channel, gate metal or fixed charge, and the layer was put at the interface by hand. The potentials have no explicit long-range electrostatics. PET-MAD's energies favour large dipoles more than r²SCAN's do, so it probably exaggerates differences between layers. The slab's free faces can set its gap. The melt's height is fixed by an assumed volume for each oxide, which the added thickness mostly repeats.", "note": "This is one small glass. Its step scatters from glass to glass by 0.6 to 1.2 V, depending on the layer, so only the mean of many is a prediction. A state's shares are as the DFT code divides it among the atoms, and another division would give other shares.", "zero_of_the_shifts": "The blank only adds HfO₂ to HfO₂, which should shift nothing, yet its vacuum step lies 0.26 ± 0.05 V from that of the stack with no layer, for an unknown cause. So the zero of these shifts is unsure by about that much, and those from the blank were mostly more negative than the measured ones.", "threshold_shift_of_all_cells_V": {"mean": -0.004, "standard_error": 0.075, "cells": 128, "mean_from_the_stack_with_no_layer": 0.261}, "r2SCAN": {"vacuum_step_hafnia_less_silica_eV": -1.002, "slab_gap_eV": 2.207, "highest_filled_state_shares": {"O": 0.95, "Si": 0.0, "Hf": 0.05, "Mo": 0.0, "Ga": 0.0}, "lowest_empty_state_shares": {"O": 0.38, "Si": 0.0, "Hf": 0.03, "Mo": 0.57, "Ga": 0.01}, "threshold_shift_V": -0.518, "largest_force_left_eV_per_angstrom": 0.118, "dopants": {"Ga": {"effective_coordination_number": 4.08, "oxygen_bond_angstrom": 1.861, "share_of_its_oxygens_on_Si": 0.2, "share_of_its_oxygens_on_Hf": 0.6}, "Mo": {"effective_coordination_number": 4.18, "oxygen_bond_angstrom": 1.797, "share_of_its_oxygens_on_Si": 0.22, "share_of_its_oxygens_on_Hf": 0.44}}, "Si_O_Si_bridges": 43, "oxygens_on_one_Si": 10, "O_O_bonds": 0}, "structure_from_the_learned_potentials": {"cell_angstrom": [10.5, 10.5, 30.0], "elements": "O Si O Si O O O Si O O Si Si O O Si Si O Si O Si O O O O O O Si O O Si Si O Si O O O O O O O O O Si O Si Si Si Si O O O O O O O O Si Si O O O O Si Si O O Si O O O O Si O O Hf O Hf O O O O O O O Hf Hf O Hf O O O O O O O O O O O Hf O Hf O O O Hf Hf O Hf O Hf O O O O Hf O O O O O Hf Hf Hf O Hf O Hf O O O O O Hf Hf O Hf Hf Hf O Hf O Hf O Mo O O O Ga O O O O O O Ga O Ga O O O Mo O Mo Ga O O O O Mo", "tags": "10011010111001110001011000111001110010000001100101111000100010110011111012112111111111122212211122222221211122212221212122211111222121122221112211111111111111111111111111", "positions_angstrom": [[5.454, 1.379, 12.484], [8.084, 5.656, 6.734], [2.458, 1.23, 7.93], [0.527, 1.771, 12.11], [3.947, 5.724, 9.915], [4.621, 7.228, 5.639], [2.574, 3.222, 9.922], [8.967, 0.831, 7.318], [3.628, 7.418, 12.269], [5.526, 7.873, 10.34], [3.471, 4.362, 10.664], [7.81, 8.662, 6.935], [7.625, 8.585, 8.568], [8.48, 7.247, 10.674], [2.258, 6.572, 12.197], [6.436, 9.018, 9.607], [8.011, 5.58, 8.362], [2.859, 3.557, 5.901], [8.404, 7.239, 6.407], [8.582, 8.693, 11.393], [5.014, 1.647, 7.376], [9.847, 9.544, 10.945], [1.548, 2.696, 12.896], [6.356, 9.006, 6.303], [0.539, 3.223, 8.098], [4.599, 8.04, 8.102], [5.878, 2.581, 11.442], [9.029, 4.812, 10.773], [6.108, 6.69, 12.663], [5.016, 5.669, 6.053], [3.93, 6.607, 8.528], [7.32, 9.586, 10.845], [1.215, 7.395, 9.367], [2.525, 4.968, 11.831], [9.648, 1.973, 6.369], [4.716, 5.544, 7.631], [0.96, 0.934, 10.731], [10.43, 6.488, 9.086], [6.643, 5.344, 5.969], [5.637, 10.237, 8.892], [2.336, 6.854, 8.286], [2.965, 3.714, 7.512], [6.07, 1.26, 8.523], [7.182, 3.345, 11.966], [5.167, 7.777, 11.942], [10.417, 3.417, 6.58], [4.815, 8.59, 6.573], [5.194, 9.182, 15.43], [9.85, 0.458, 8.612], [3.95, 10.262, 15.036], [7.311, 7.552, 16.505], [0.008, 0.566, 13.247], [1.48, 7.212, 10.95], [3.967, 4.629, 5.306], [7.546, 1.38, 7.876], [0.984, 8.976, 9.178], [6.196, 0.023, 13.016], [3.644, 0.997, 6.788], [3.87, 9.921, 6.358], [9.304, 4.615, 6.349], [4.68, 3.647, 11.416], [1.226, 3.705, 5.597], [8.965, 6.024, 9.691], [8.716, 3.853, 12.067], [8.76, 9.914, 6.53], [3.258, 1.998, 5.541], [0.202, 10.268, 9.811], [5.311, 9.32, 12.434], [6.044, 2.095, 9.9], [8.952, 4.436, 13.576], [7.755, 0.555, 12.888], [2.073, 2.758, 8.464], [8.555, 2.61, 20.854], [3.212, 9.026, 22.872], [3.145, 3.452, 20.503], [8.616, 9.459, 18.097], [1.46, 7.912, 23.158], [0.832, 7.904, 17.033], [0.164, 9.815, 20.122], [6.654, 7.419, 18.908], [4.406, 5.046, 20.213], [4.076, 4.912, 14.18], [4.984, 2.524, 20.991], [10.252, 2.055, 18.749], [5.194, 8.84, 18.909], [0.85, 5.788, 17.237], [5.633, 10.391, 19.891], [10.211, 10.499, 24.261], [8.459, 4.096, 24.687], [4.958, 4.096, 24.694], [1.533, 6.256, 13.58], [8.462, 1.29, 24.636], [1.463, 9.35, 24.684], [5.08, 7.561, 20.968], [1.602, 4.656, 15.894], [7.336, 2.053, 18.57], [10.21, 9.026, 22.871], [8.459, 9.348, 24.687], [4.96, 6.539, 24.637], [3.212, 5.246, 24.263], [10.207, 1.249, 22.676], [3.212, 10.495, 24.263], [1.457, 6.54, 24.63], [8.596, 1.008, 15.4], [1.456, 1.292, 24.633], [8.673, 3.704, 18.994], [0.076, 5.98, 20.49], [9.964, 7.427, 19.106], [6.711, 10.497, 24.263], [3.213, 3.776, 22.872], [8.459, 2.66, 23.161], [8.201, 7.762, 21.051], [6.706, 3.777, 22.873], [3.212, 1.249, 22.681], [4.961, 9.347, 24.69], [10.176, 1.17, 20.646], [6.705, 6.5, 22.681], [1.38, 7.622, 21.008], [6.708, 9.028, 22.871], [1.413, 2.294, 21.045], [10.21, 6.498, 22.676], [8.459, 7.912, 23.16], [6.709, 5.245, 24.265], [1.317, 8.544, 18.959], [3.332, 2.538, 14.876], [9.28, 8.114, 16.875], [9.609, 9.157, 15.231], [3.229, 6.616, 20.527], [1.463, 4.098, 24.686], [3.212, 6.499, 22.679], [4.964, 1.29, 24.639], [1.016, 1.938, 16.264], [8.462, 6.537, 24.631], [2.252, 4.341, 14.033], [6.846, 6.317, 20.579], [10.211, 3.774, 22.872], [4.96, 7.909, 23.162], [1.462, 2.66, 23.159], [10.211, 5.246, 24.26], [1.809, 4.977, 20.942], [6.705, 1.376, 20.472], [2.405, 3.118, 18.65], [4.959, 2.659, 23.163], [6.709, 1.251, 22.679], [4.24, 1.427, 15.792], [3.559, 1.385, 17.373], [8.593, 5.186, 20.516], [9.663, 2.562, 11.787], [8.884, 9.034, 19.866], [9.501, 6.05, 16.297], [10.378, 4.739, 18.72], [8.649, 8.726, 13.014], [4.762, 6.424, 17.406], [8.325, 0.124, 20.693], [3.308, 8.455, 19.296], [5.378, 6.098, 14.218], [6.663, 5.258, 15.543], [7.611, 1.923, 16.717], [1.926, 6.416, 18.853], [8.562, 3.505, 16.728], [1.616, 0.018, 18.199], [9.058, 10.39, 14.046], [5.338, 9.456, 17.023], [1.417, 1.754, 17.881], [8.577, 4.741, 15.323], [6.376, 10.001, 14.595], [7.015, 4.975, 18.509], [4.93, 7.688, 15.023], [5.942, 1.998, 15.911], [6.426, 6.168, 17.214]]}, "structure_after_r2SCAN": {"cell_angstrom": [10.5, 10.5, 30.0], "elements": "O Si O Si O O O Si O O Si Si O O Si Si O Si O Si O O O O O O Si O O Si Si O Si O O O O O O O O O Si O Si Si Si Si O O O O O O O O Si Si O O O O Si Si O O Si O O O O Si O O Hf O Hf O O O O O O O Hf Hf O Hf O O O O O O O O O O O Hf O Hf O O O Hf Hf O Hf O Hf O O O O Hf O O O O O Hf Hf Hf O Hf O Hf O O O O O Hf Hf O Hf Hf Hf O Hf O Hf O Mo O O O Ga O O O O O O Ga O Ga O O O Mo O Mo Ga O O O O Mo", "tags": "10011010111001110001011000111001110010000001100101111000100010110011111012112111111111122212211122222221211122212221212122211111222121122221112211111111111111111111111111", "positions_angstrom": [[5.452, 1.363, 12.46], [8.084, 5.656, 6.734], [2.458, 1.23, 7.93], [0.511, 1.752, 12.036], [3.958, 5.714, 9.903], [4.621, 7.228, 5.639], [2.571, 3.218, 9.917], [8.967, 0.831, 7.318], [3.646, 7.396, 12.216], [5.54, 7.854, 10.303], [3.465, 4.362, 10.65], [7.81, 8.662, 6.935], [7.625, 8.585, 8.568], [8.484, 7.226, 10.664], [2.255, 6.59, 12.186], [6.436, 9.017, 9.596], [8.011, 5.58, 8.362], [2.859, 3.557, 5.901], [8.404, 7.239, 6.407], [8.581, 8.673, 11.374], [5.014, 1.647, 7.376], [9.84, 9.539, 10.932], [1.514, 2.727, 12.769], [6.356, 9.006, 6.303], [0.539, 3.223, 8.098], [4.599, 8.04, 8.102], [5.856, 2.575, 11.43], [9.037, 4.774, 10.716], [6.135, 6.676, 12.596], [5.016, 5.669, 6.053], [3.93, 6.607, 8.528], [7.327, 9.575, 10.83], [1.213, 7.397, 9.364], [2.498, 4.99, 11.782], [9.648, 1.973, 6.369], [4.716, 5.544, 7.631], [0.983, 0.919, 10.677], [10.43, 6.488, 9.086], [6.643, 5.344, 5.969], [5.637, 10.237, 8.892], [2.336, 6.854, 8.286], [2.965, 3.714, 7.512], [6.07, 1.26, 8.523], [7.165, 3.34, 11.935], [5.18, 7.764, 11.901], [10.417, 3.417, 6.58], [4.815, 8.59, 6.573], [5.11, 9.11, 15.328], [9.85, 0.458, 8.612], [3.866, 10.175, 14.918], [7.287, 7.498, 16.317], [0.063, 0.566, 13.183], [1.472, 7.236, 10.947], [3.967, 4.629, 5.306], [7.546, 1.38, 7.876], [0.984, 8.976, 9.178], [6.193, 0.001, 12.986], [3.644, 0.997, 6.788], [3.87, 9.921, 6.358], [9.304, 4.615, 6.349], [4.654, 3.635, 11.419], [1.226, 3.705, 5.597], [8.968, 6.013, 9.677], [8.715, 3.799, 11.985], [8.76, 9.914, 6.53], [3.258, 1.998, 5.541], [0.199, 10.258, 9.797], [5.309, 9.312, 12.372], [6.021, 2.103, 9.887], [9.006, 4.38, 13.475], [7.751, 0.512, 12.868], [2.073, 2.758, 8.464], [8.516, 2.446, 20.669], [3.174, 8.839, 22.656], [3.093, 3.299, 20.288], [8.616, 9.382, 17.893], [1.421, 7.724, 22.942], [0.821, 7.789, 16.852], [0.121, 9.666, 19.933], [6.685, 7.337, 18.729], [4.339, 4.888, 19.982], [4.098, 4.836, 14.091], [4.932, 2.37, 20.782], [10.195, 1.917, 18.547], [5.148, 8.686, 18.787], [0.807, 5.681, 17.071], [5.574, 10.255, 19.727], [10.172, 10.312, 24.044], [8.421, 3.909, 24.47], [4.92, 3.908, 24.478], [1.564, 6.264, 13.579], [8.423, 1.103, 24.419], [1.424, 9.163, 24.468], [5.054, 7.396, 20.741], [1.584, 4.536, 15.768], [7.27, 1.943, 18.402], [10.171, 8.839, 22.655], [8.42, 9.161, 24.47], [4.921, 6.352, 24.421], [3.173, 5.059, 24.046], [10.169, 1.062, 22.46], [3.174, 10.308, 24.047], [1.419, 6.353, 24.413], [8.582, 0.931, 15.319], [1.418, 1.104, 24.417], [8.641, 3.574, 18.811], [0.033, 5.847, 20.286], [9.916, 7.3, 18.878], [6.672, 10.31, 24.047], [3.174, 3.589, 22.656], [8.42, 2.473, 22.944], [8.192, 7.594, 20.846], [6.668, 3.59, 22.657], [3.173, 1.062, 22.464], [4.922, 9.16, 24.474], [10.126, 1.017, 20.433], [6.666, 6.313, 22.465], [1.33, 7.474, 20.808], [6.669, 8.841, 22.654], [1.378, 2.122, 20.82], [10.171, 6.311, 22.46], [8.42, 7.724, 22.944], [6.67, 5.058, 24.048], [1.293, 8.436, 18.76], [3.275, 2.446, 14.704], [9.265, 8.024, 16.694], [9.733, 9.146, 15.127], [3.176, 6.454, 20.317], [1.424, 3.911, 24.47], [3.173, 6.312, 22.463], [4.925, 1.103, 24.423], [0.961, 1.869, 16.074], [8.423, 6.35, 24.414], [2.264, 4.3, 13.931], [6.833, 6.17, 20.367], [10.173, 3.587, 22.655], [4.922, 7.722, 22.945], [1.423, 2.473, 22.943], [10.173, 5.059, 24.043], [1.754, 4.826, 20.738], [6.656, 1.236, 20.283], [2.315, 3.055, 18.433], [4.921, 2.472, 22.947], [6.67, 1.064, 22.463], [4.194, 1.354, 15.629], [3.505, 1.318, 17.21], [8.556, 5.024, 20.341], [9.621, 2.487, 11.682], [8.843, 8.887, 19.656], [9.452, 5.954, 16.16], [10.329, 4.611, 18.536], [8.638, 8.689, 12.99], [4.764, 6.339, 17.247], [8.272, -0.035, 20.477], [3.26, 8.31, 19.129], [5.385, 6.036, 14.119], [6.66, 5.176, 15.389], [7.542, 1.832, 16.566], [1.867, 6.288, 18.676], [8.517, 3.404, 16.588], [1.568, -0.088, 18.007], [9.112, 10.352, 13.969], [5.247, 9.356, 16.919], [1.373, 1.655, 17.686], [8.55, 4.644, 15.198], [6.311, 9.956, 14.552], [6.988, 4.883, 18.343], [4.862, 7.624, 14.887], [5.881, 1.968, 15.771], [6.431, 6.103, 17.06]]}, "run_times": ["melt and quench of 2 cells with the learned potential PET-MAD, 64 runs (170 atoms): 2,516 to 6,238 s each on 4 vCPUs (AMD EPYC, Intel Xeon).", "r²SCAN relaxation, 128 runs (170 atoms): 104 to 777 s each on 16 vCPUs (AMD EPYC, Intel Xeon).", "HSE06 single point, 4 runs (170 atoms): 717 to 987 s each on 16 vCPUs (AMD EPYC, Intel Xeon)."]}